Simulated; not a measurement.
{"formula": "Li3Tb2DyS6", "space_group": "C2/m", "property": "orbital make-up of the electronic states", "method": {"name": "r²SCAN, with Löwdin's projections of the states", "program": "our DFT code", "known_error": "In our tests on 61 crystals, our DFT code and VASP agreed within 0.05 eV on a centre and 1 point on a share nine times in ten, but another choice of orbitals often changes a share by 10 to 60% of itself, and typically moves a centre by 0.1 eV, or by 0.3 for an early metal's d and 0.7 for a metal's p."}, "notes": ["Our DFT code projects the states on free atoms' orbitals, made orthogonal by Löwdin's method, and our own script averages over energy, so counts and shares are approximate.", "A shell's centre is the mean energy of the middle 80% of its filled states, over all its element's atoms, and its marks are the means around their 10% and 90% points. Its count includes its share of the bonds, so a formally empty shell has one too.", "Energies are from the valence-band top, and states are counted down to −17 eV. A shell may have gaps between its marks, so its centre is a mean and needn't be a level. Weight in a distant band can pull a mark far out, and the centre too.", "The shares of the highest filled and the lowest empty state are means over any states that are degenerate with them. Those within 0.3 eV can differ, since a flatter band nearby can outweigh that state.", "The rest of the states lies in shells that aren't named, such as most elements' outer s, or in no orbital, as between the atoms. Most metals' empty p shells aren't projected on, so their neighbours' counts and shares take in part of that weight.", "The d shells of Tb and Dy are wide enough to take in part of the neighbours' states, so their weight in the filled states can be too high.", "The remaining notes are on the crystal's structure and ground state.", "Tb and Dy are calculated as trivalent, with their 4f electrons held in the core, so those moments and levels are left out. Their PAW files are pslibrary's, regenerated with an added f projector that was set by agreement with VASP.", "The gap in r²SCAN is usually too narrow, but the 4f levels that are left out, above all Pr's and Tb's, can really lie inside a wide gap, and make the real one narrower still."], "structure": {"cell": {"a": 6.785, "b": 11.753, "c": 6.576, "beta": 110.11}, "sites": [["Li", "2a", 0, 0, 0], ["Li", "4g", 0, 0.3337, 0], ["Tb", "4h", 0, 0.1667, 0.5], ["Dy", "2d", 0, 0.5, 0.5], ["S", "4i", 0.2513, 0, 0.75], ["S", "8j", 0.2494, 0.334, 0.7502]], "relaxed_in": "r²SCAN", "starting_structure": "a calculated one from the Alexandria database"}, "values": {"filled_shells": {"Tb 5d": {"electrons_per_atom": 1.8, "centre_eV": null, "lower_mark_eV": null, "upper_mark_eV": -1.2}, "Dy 5d": {"electrons_per_atom": 1.8, "centre_eV": null, "lower_mark_eV": null, "upper_mark_eV": -1.2}, "S 3p": {"electrons_per_atom": 4.9, "centre_eV": -1.78, "lower_mark_eV": -3.1, "upper_mark_eV": -0.7}}, "shares_within_0.3_eV_of_the_valence_band_top_percent": {"S 3p": 96, "Tb 5d": 1, "the rest": 2}, "shares_within_0.3_eV_of_the_conduction_band_bottom_percent": {"Tb 5d": 54, "Dy 5d": 26, "S 3p": 10, "the rest": 10}, "shares_of_the_highest_filled_state_percent": {"S 3p": 98, "the rest": 2}, "shares_of_the_lowest_empty_state_percent": {"Tb 5d": 56, "Dy 5d": 26, "S 3p": 9, "the rest": 9}}, "ground_state": {"method": "r²SCAN", "program": "our DFT code", "energy_above_hull_meV_per_atom": 0, "magnetic_order_without_4f_moments": "none"}, "notes_on_the_results": {"notes": ["Part of Tb 5d lies far down, among the s bands, which pull its lower mark down to −11.5 eV, and can pull its centre too, which comes out at −3.20 eV, so neither is given as a value.", "Part of Dy 5d lies far down, among the s bands, which pull its lower mark down to −11.5 eV, and can pull its centre too, which comes out at −3.22 eV, so neither is given as a value."]}, "run_times": {"this_property": ["Our DFT code, r²SCAN single point with density of states (12 atoms, 100 k-points, 900-point k-mesh for the density of states): 24 s on 16 vCPUs (Intel Xeon)."]}}